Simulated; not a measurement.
{"formula": "BaVAs2O8", "space_group": "P2_1/c", "property": "magnetic ordering temperature, exchange couplings and magnons", "method": {"name": "r²SCAN+U (U = 1 eV on V) fit to collinear orders' energies, with a classical Monte Carlo", "program": "The DFT code and UppASD 6.0.2", "known_error": "On oxides and fluorides with a U it was mostly too low, and came within a quarter of the measured ordering temperature for 7 of 9 in our first test but only 1 of 11 in a second, where it gave 0.1 to 2 times the measured one, and it was far too high for a ferromagnetic iodide."}, "notes": ["These values belong to the calculated collinear order, which may well not be the real one, and another order would have others.", "The couplings are from the energies of collinear orders, with the relaxed crystal held. 14 runs were made, in cells of up to 96 atoms. The k-meshes have 8 to 18 points.", "The model leaves out anisotropy, which can hold a collinear order against a small gain.", "The Curie–Weiss temperature is much rougher than an ordering temperature, and can have the wrong sign where couplings compete.", "A coupling's neighbours are the number of such pairs that an atom of its first site has, on average.", "With the same couplings, quantum spins S would have mean-field and Curie–Weiss temperatures (S + 1)/S times as large as these classical ones.", "With a U the couplings and magnons may still be too strong. Classical spins order too low, which can hide that in the temperature.", "The remaining notes are on the crystal's structure and ground state.", "A real form can lie above another if it is made at high pressure or temperature. DFT can also misrank two forms, as r²SCAN puts rutile above anatase, and hcp Co above bcc.", "r²SCAN+U can choose the wrong magnetic order, or give one to a crystal that really has none.", "A U can give moments to a compound with one d electron that really has none, as it does the metal SrVO₃, and VO₂, whose ions really pair."], "caution": "Some of these results are doubtful; see the notes after them.", "values": {"neel_temperature_K": null, "mean_field_temperature_K": null, "curie_weiss_temperature_K": -1.4, "model_keeps_the_order": false, "magnon_bandwidth_meV": null, "mean_spins_with_what_they_induce_μB": {"V": 1.0}, "chief_couplings": [{"pair": "V–V", "distance_Å": 4.49, "neighbours": 2, "spins": "opposed", "J_meV": -0.24}, {"pair": "V–V", "distance_Å": 5.25, "neighbours": 1, "spins": "opposed", "J_meV": 0.07}, {"pair": "V–V", "distance_Å": 5.91, "neighbours": 1, "spins": "opposed", "J_meV": -0.07}, {"pair": "V–V", "distance_Å": 6.78, "neighbours": 2, "spins": "parallel", "J_meV": 0.01}, {"pair": "V–V", "distance_Å": 7.36, "neighbours": 2, "spins": "parallel", "J_meV": 0.01}, {"pair": "V–V", "distance_Å": 7.46, "neighbours": 2, "spins": "opposed", "J_meV": 0.02}, {"pair": "V–V", "distance_Å": 7.58, "neighbours": 2, "spins": "parallel", "J_meV": 0.02}]}, "structure": {"cell": {"a": 7.58, "b": 14.676, "c": 6.781, "beta": 115.24}, "sites": [["Ba", "4e", 0.1794, 0.1222, 0.2132], ["V", "4e", 0.4807, 0.6498, 0.7006], ["As", "4e", 0.1678, 0.6814, 0.8984], ["As", "4e", 0.279, 0.5368, 0.2777], ["O", "4e", 0.0436, 0.1962, 0.8105], ["O", "4e", 0.1138, 0.6093, 0.076], ["O", "4e", 0.1511, 0.5124, 0.4169], ["O", "4e", 0.242, 0.7176, 0.5232], ["O", "4e", 0.3562, 0.6213, 0.8892], ["O", "4e", 0.3445, 0.0442, 0.6467], ["O", "4e", 0.3666, 0.2295, 0.6816], ["O", "4e", 0.4808, 0.5987, 0.43]], "relaxed_in": "r²SCAN+U (U = 1 eV on V)", "starting_structure": "a measured one from the Crystallography Open Database"}, "ground_state": {"method": "r²SCAN+U", "program": "dft", "energy_above_hull_meV_per_atom": 9, "magnetic_order": "antiferromagnetic", "kind_of_order_is_decided_in_this_method": false}, "notes_on_the_results": {"notes": ["They are fitted to E = −Σ J e·e over pairs of unit vectors, so a positive J favours parallel spins. There are 7 couplings, out to 7.6 Å, which take in those of longer bonds. The fit misses the energies by 0.00 meV per spin, where those energies span 0.55 meV per spin.", "All of one atom's couplings add up to: V +0.51 meV. In such a sum each counts as positive where it favours this order. In the model, parallel spins lie 0.44 meV per spin above this order, with the structure held.", "Cooled in UppASD, the model ends in a spiral or canted state, 0.01 meV per spin below this order. That gain is 5.3% of the cooled state's energy. In that state the V–V pairs at 7.46 Å that are opposed in this order have a mean cosine of +0.83, and the V–V pairs at 7.58 Å that are parallel in this order have a mean cosine of −0.65.", "In a classical Monte Carlo (UppASD) the cooled state orders at 0.57 K, against 2.1 K in mean field. Since that state isn't the collinear order that was calculated, neither of its temperatures is given as a value.", "The remaining notes are on the crystal's structure and ground state.", "The crystal lies 9 meV per atom above another structure of this formula, one from Alexandria in space group C2/m.", "The magnetic order is undecided, since the lowest states are too close to rank with confidence.", "The gap depends on the order: in r²SCAN+U and on the same k-points, another state, with a net moment of 0.5 μB per formula unit, has a gap that is 0.13 eV narrower."]}, "run_times": {"this_property": ["r²SCAN+U single point, 14 runs (spin-polarised): from 23 s (48 atoms, 18 k-points) to 59 s (96 atoms, 8 k-points) on 16 vCPUs (AMD EPYC), summing to 9.8 min.", "UppASD, classical Heisenberg Monte Carlo temperature scan with the model's ground state (4 spins and 24 couplings per cell, supercells of some thousands of spins): 43 s on 16 vCPUs (AMD EPYC).", "Together these used 2.8 vCPU-hours."]}}